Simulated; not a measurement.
{"formula": "HgCd3Se4", "space_group": "Pmn2_1", "property": "point defect", "of": {"defect": "La on Hg's site"}, "method": {"name": "r²SCAN+rVV10 supercell at one k-point, searched from several starting structures in PBEsol, corrected for its size, and set against HSE06's band edges", "program": "VASP 6.6.1, with our DFT code for the band edges and the permittivity, and pydefect 0.10.1 for the correction"}, "notes": ["Charges from +1 to −1 were calculated, in a supercell of 48 atoms whose images lie 10.3 Å apart. There, at one mean-value k-point, away from Γ, VASP relaxed ten defect structures with PBEsol, and then, with r²SCAN+rVV10, the best at each charge that the defect held. A relaxation stops, often at its first step in the second functional, once it is predicted to gain under 4 meV more in the first or 8 meV in the second, and that gain is counted. One that runs out of steps may have up to 50 meV left. The size correction (after Kumagai and Oba) uses a static permittivity of 11.6 to 12.4 by axis.", "Only the nearest neighbours are listed, so longer bonds may be left out.", "The remaining notes are on the crystal's structure and ground state.", "Without spin–orbit coupling, a narrow gap in r²SCAN+rVV10 of a compound of Sb, Te, Hg or Tl can be too wide as well as too narrow.", "With spin–orbit coupling a gap in r²SCAN+rVV10 is usually too narrow, so it needn't be nearer the real one than the gap without."], "caution": "Some of these results are doubtful; see the notes after them.", "structure": {"cell": {"a": 8.643, "b": 7.488, "c": 7.061}, "sites": [["Hg", "2a", 0, 0.1661, 0], ["Cd", "2a", 0, 0.8335, 0.5008], ["Cd", "4b", 0.25, 0.6665, 0.0006], ["Se", "2a", 0, 0.1665, 0.6222], ["Se", "2a", 0, 0.8311, 0.1261], ["Se", "4b", 0.2485, 0.6658, 0.626]], "relaxed_in": "r²SCAN+rVV10", "starting_structure": "a calculated one from the Alexandria database"}, "values": {"stable_charges": null, "transition_levels": null, "formation_energy_with_fermi_level_at_valence_band_top_eV": null, "formation_energy_with_fermi_level_in_mid_gap_eV": null}, "ground_state": {"method": "r²SCAN+rVV10", "program": "our DFT code", "energy_above_hull_meV_per_atom": 11, "magnetic_order": "none"}, "notes_on_the_results": {"notes": ["The band edges are HSE06's, by our DFT code, 1.1 eV apart. Aligned by the mean electrostatic potential, HSE06's valence-band top lies 0.26 eV below r²SCAN+rVV10's, and its conduction-band bottom 0.26 eV above r²SCAN+rVV10's, whose gap is 0.62 eV with the supercell's settings. These values leave out spin–orbit coupling, which narrows the ground state's gap by 0.11 eV. Unless it is said below, a deep level stays put while those edges move, so its depth changes by that edge's shift.", "The defect's levels aren't settled, since at a charge of −1 the whole cell rearranged. Started from the same rearrangement, the perfect supercell gains nothing that matters in PBEsol, so the rearrangement is the defect's own, and reaches too far for this cell.", "The study goes on without counting those runs of the defect, so none of the numbers below is settled. That leaves no calculated state at a charge of −1, though one there may be stable. It may lie far lower, so any formation energy below may be far too high, and any charge beyond those that were calculated is a guess. As the Fermi level rises through the gap, the defect's charge goes from +1 to 0. (+1/0) is shallow: no deeper state of its electron was found, and a hydrogen-like model with a calculated band mass of 0.088 free-electron masses binds it by under 0.01 eV.", "At a charge of +1, it has 4 Se at 2.85 Å, where Hg had 4 Se at 2.66 Å.", "Formation energy, not settled: 0.91 eV with the Fermi level in mid-gap (0.34 eV at the valence-band top and 1.47 eV at the conduction-band bottom), under the conditions of growth that favour the defect most, with chemical potentials, counted from the elements at 0 K, of −5.13 eV for La and 0.00 eV for Hg, in equilibrium with elemental Hg, solid HgSe from the Materials Project and solid La₁₀Se₁₉ from the Materials Project. These energies put the crystal 11 meV per atom above its competing phases of other formulas, which is within the functional's error, so it is taken as level with them, which narrows the chemical potentials' range or fixes them.", "At a charge of −1 at least one starting structure didn't settle, or rearranged the whole cell, and is left out. Where La has a partly filled d or f shell, its levels are less sure, since r²SCAN misplaces such a shell. At a charge of −1 the extra electrons spread widely from each of the search's usual starting structures that settled in PBEsol, whose conduction band lies too low. So four distorted starting structures were relaxed again at a k-point where that band lies 0.52 eV higher. The lowest structure that kept those electrons localised is the best at that charge back at the usual k-point, but its distortion reaches too far for this cell. A DX centre isn't ruled out.", "These further numbers aren't settled. A state at a charge of −1 isn't counted, since the whole cell rearranged. If it is counted, then by r²SCAN+rVV10's own states, at +1 and −1, the uncounted state at a charge of −1 misses being stable by 0.44 eV.", "Another form of this crystal is 1 meV per atom lower, so this one may be unstable to a distortion that this supercell can't hold.", "The remaining notes are on the crystal's structure and ground state.", "The ground state's band edges weren't searched for again with spin–orbit coupling, so its gap with that may be too wide."], "on_the_method": {"known_error": "Twenty donors' levels were 0.15 eV from measured ones on average, but the seven deeper than 0.1 eV were 0.4 off and the worst 1.4; formation energies were 0.5 eV off for Schottky and Frenkel pairs, nearly all in halides, and a like calculation of neutral oxygen vacancies was 0.8 eV off."}}, "run_times": {"this_property": ["Our DFT code, r²SCAN single point, 2 runs (16 atoms): 14 s (24 k-points) and 29 s (96 k-points) on 4 vCPUs (AMD EPYC).", "Our DFT code, r²SCAN single point with band energies (16 atoms, 54 k-points, bands at 90 k-points): 44 s on 16 vCPUs (AMD EPYC).", "Our DFT code, r²SCAN single point with band energies (16 atoms, 54 k-points, bands at 4 k-points): 20 s on 4 vCPUs (AMD EPYC).", "Our DFT code, HSE06 single point (16 atoms, 36 k-points): 2.6 min on 32 vCPUs (AMD EPYC).", "Our DFT code, r²SCAN single point with band energies (16 atoms, 54 k-points, bands at 4 k-points): 40 s on 4 vCPUs (AMD EPYC).", "Our DFT code, r²SCAN DFPT Γ-point phonons, permittivity and Born charges with their ground state (16 atoms, 96 k-points, further k-points of its own for the field's response): 5.3 min on 16 vCPUs (AMD EPYC).", "pydefect, finite-size charge corrections, 12 runs: 2 to 3 s each on 4 vCPUs (AMD EPYC), summing to 28 s.", "Its runs, timed or not, include those on the perfect crystal, and any on an element, but not those behind its hull of competing phases."]}}